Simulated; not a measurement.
{"formula": "AgZn2F6", "space_group": "P4_2/mnm", "property": "phonon spectrum", "method": {"name": "harmonic phonons by finite displacements in r²SCAN", "program": "Our DFT code for the forces and phonopy 4.13 for the interpolation, with our own scripts for the force constants and sums", "known_error": "In our tests of r²SCAN, 11 of 136 crystals with a measured structure had an imaginary mode, and in 7 crystals whose lowest mode was at 20i to 73i cm⁻¹, VASP's lay within 9 cm⁻¹ of it."}, "notes": ["The force constants are from frozen waves at 8 distinct wavevectors, on a superlattice that is at least 9 Å across.", "Its magnetic state has less symmetry than its space group, as has any distortion that comes with it, which can split modes, and where it makes two kinds of one named point, the softer is listed.", "The LO–TO splitting is from Born charges and ε∞ found by perturbation theory in our DFT code with PBEsol+U, on the crystal as relaxed in PBEsol+U, with a U of 5 eV on Ag, so the longitudinal modes and the highest frequency are less sure than the rest.", "The zone's boundary is listed only where a wave doubles the cell.", "The dispersion's lines are in the reciprocal axes of the conventional cell, and run from Γ up to the wave that doubles the primitive cell. A point with * is interpolated, which is least sure for the lowest branches, and can make a real mode imaginary. At ζ = 0 the longitudinal modes have their shift for that direction. On a superlattice under 10 Å across, a low mode with * can be off by half or more, as one was in our test of HfVGe. The moments make some equivalent directions unlike. Each line is only one of those, and its indices don't say which.", "A negative frequency is an imaginary one.", "The remaining notes are on the crystal's structure and ground state.", "r²SCAN can choose the wrong magnetic order, or give one to a crystal that really has none."], "caution": "Some of these results are doubtful; see the notes after them.", "values": {"has_imaginary_modes": true, "most_imaginary_frequency_cm-1": -87, "most_imaginary_at": "M", "highest_frequency_cm-1": 515, "optical_frequencies_at_gamma_cm-1": [-28, -26, 48, 70, 70, 96, 112, 113, 116, 135, 135, 135, 157, 158, 164, 164, 172, 173, 173, 174, 176, 192, 207, 209, 209, 230, 231, 232, 240, 244, 244, 271, 296, 297, 298, 317, 320, 335, 358, 368, 368, 379, 401, 404, 404, 417, 417, 440, 464, 491, 507], "frequencies_at_zone_boundary_cm-1": {"M": [-87, -87, 37, 37, 62, 62, 87, 87, 90, 90, 128, 128, 130, 130, 153, 153, 155, 155, 158, 158, 178, 178, 181, 181, 191, 191, 195, 195, 224, 224, 270, 270, 272, 272, 282, 282, 302, 302, 304, 304, 313, 313, 368, 368, 401, 401, 413, 413, 454, 454, 462, 462, 476, 476], "A": [-85, -85, 37, 37, 62, 62, 82, 82, 117, 117, 128, 128, 136, 136, 138, 138, 144, 144, 155, 155, 158, 158, 178, 178, 211, 211, 211, 211, 228, 228, 264, 264, 266, 266, 272, 272, 296, 296, 309, 309, 322, 322, 368, 368, 401, 401, 413, 413, 455, 455, 462, 462, 476, 476], "Z": [-36, -36, 35, 35, 69, 69, 91, 91, 91, 91, 98, 98, 147, 147, 151, 151, 153, 153, 157, 157, 167, 167, 174, 174, 215, 215, 219, 219, 224, 224, 226, 226, 235, 235, 299, 299, 305, 305, 330, 330, 366, 366, 367, 367, 404, 404, 407, 407, 417, 417, 451, 451, 502, 502], "X": [-34, -33, 73, 73, 95, 95, 102, 102, 110, 110, 111, 111, 118, 118, 145, 145, 155, 155, 160, 160, 172, 172, 178, 178, 196, 196, 211, 211, 221, 221, 244, 244, 245, 245, 283, 283, 299, 299, 302, 302, 313, 313, 360, 360, 385, 386, 398, 398, 467, 467, 480, 480, 510, 510], "R": [12, 12, 69, 69, 82, 82, 106, 106, 111, 111, 124, 124, 128, 128, 148, 148, 154, 154, 164, 164, 164, 164, 170, 170, 190, 190, 213, 213, 227, 227, 240, 240, 257, 257, 270, 270, 289, 289, 307, 307, 319, 319, 367, 367, 380, 380, 397, 397, 464, 464, 486, 486, 506, 506]}, "dispersion_cm-1": {"(ζ, 0, 0)": {"ζ = 0": [-28, -26, 0, 0, 0, 48, 70, 70, 96, 112, 113, 116, 135, 135, 135, 157, 164, 164, 168, 172, 173, 173, 176, 192, 202, 207, 209, 209, 230, 231, 232, 240, 244, 244, 271, 296, 297, 298, 317, 320, 335, 358, 368, 379, 381, 401, 404, 404, 417, 440, 464, 484, 491, 507], "ζ = 1/4*": [-40, -35, 56, 56, 73, 76, 77, 83, 89, 110, 121, 121, 122, 132, 149, 149, 156, 159, 161, 162, 173, 177, 179, 183, 199, 202, 211, 212, 216, 228, 234, 234, 251, 260, 270, 294, 295, 299, 304, 314, 320, 325, 357, 379, 379, 398, 403, 414, 442, 451, 463, 492, 498, 510], "ζ = 1/2": [-34, -33, 73, 73, 95, 95, 102, 102, 110, 110, 111, 111, 118, 118, 145, 145, 155, 155, 160, 160, 172, 172, 178, 178, 196, 196, 211, 211, 221, 221, 244, 244, 245, 245, 283, 283, 299, 299, 302, 302, 313, 313, 360, 360, 385, 386, 398, 398, 467, 467, 480, 480, 510, 510]}, "(ζ, ζ, 0)": {"ζ = 0": [-28, -26, 0, 0, 0, 48, 70, 70, 96, 112, 113, 116, 135, 135, 135, 157, 164, 164, 168, 172, 173, 173, 176, 192, 202, 207, 209, 209, 230, 231, 232, 240, 244, 244, 271, 296, 297, 298, 317, 320, 335, 358, 368, 379, 381, 401, 404, 404, 417, 440, 464, 484, 491, 507], "ζ = 1/4*": [-58, -46, 43, 54, 78, 79, 80, 94, 101, 115, 116, 119, 128, 129, 141, 141, 156, 158, 161, 163, 173, 174, 187, 187, 188, 191, 199, 208, 218, 227, 242, 249, 261, 269, 270, 291, 293, 297, 303, 305, 322, 332, 361, 370, 383, 396, 402, 414, 447, 448, 470, 482, 489, 512], "ζ = 1/2": [-87, -87, 37, 37, 62, 62, 87, 87, 90, 90, 128, 128, 130, 130, 153, 153, 155, 155, 158, 158, 178, 178, 181, 181, 191, 191, 195, 195, 224, 224, 270, 270, 272, 272, 282, 282, 302, 302, 304, 304, 313, 313, 368, 368, 401, 401, 413, 413, 454, 454, 462, 462, 476, 476]}, "(0, 0, ζ)": {"ζ = 0": [-28, -26, 0, 0, 0, 48, 69, 69, 96, 112, 113, 116, 135, 135, 135, 157, 157, 164, 164, 172, 173, 173, 174, 176, 194, 207, 209, 209, 230, 231, 231, 240, 244, 244, 296, 297, 298, 307, 320, 335, 358, 368, 368, 379, 399, 401, 404, 404, 417, 417, 440, 464, 493, 507], "ζ = 1/4*": [-35, -34, 30, 30, 47, 54, 77, 77, 86, 107, 108, 119, 140, 140, 143, 146, 155, 155, 167, 167, 168, 171, 171, 177, 200, 213, 213, 216, 229, 229, 232, 235, 236, 239, 297, 301, 302, 304, 324, 334, 360, 367, 367, 374, 402, 404, 404, 405, 417, 417, 443, 460, 496, 506], "ζ = 11/24*": [-36, -36, 35, 35, 67, 72, 84, 90, 90, 97, 99, 99, 146, 146, 150, 152, 152, 154, 157, 159, 167, 167, 173, 174, 213, 216, 219, 219, 225, 225, 227, 227, 235, 236, 299, 300, 305, 305, 329, 331, 365, 367, 367, 367, 404, 404, 406, 407, 417, 417, 450, 453, 501, 503], "ζ = 1/2": [-36, -36, 35, 35, 69, 69, 91, 91, 91, 91, 98, 98, 147, 147, 151, 151, 153, 153, 157, 157, 167, 167, 174, 174, 215, 215, 219, 219, 224, 224, 226, 226, 235, 235, 299, 299, 305, 305, 330, 330, 366, 366, 367, 367, 404, 404, 407, 407, 417, 417, 451, 451, 502, 502]}}, "density_of_states": {"bin_width_cm-1": 40, "percent_of_modes": [1, 6, 10, 15, 13, 9, 8, 10, 3, 8, 3, 6, 5], "percent_imaginary": 3.3}, "mean_frequency_cm-1": null, "zero_point_energy_meV_per_atom": null, "vibrational_entropy_J_per_K_mol_atoms": null, "isochoric_heat_capacity_J_per_K_mol_atoms": null}, "structure": {"cell": {"a": 4.739, "c": 9.983}, "sites": [["Ag", "2a", 0, 0, 0], ["Zn", "4e", 0, 0, 0.3303], ["F", "4f", 0.3118, 0.3118, 0], ["F", "8j", 0.2925, 0.2925, 0.3192]], "relaxed_in": "r²SCAN", "starting_structure": "a calculated one from the Alexandria database"}, "ground_state": {"method": "r²SCAN", "program": "our DFT code", "energy_above_hull_meV_per_atom": 38, "magnetic_order": "antiferromagnetic"}, "notes_on_the_results": {"notes": ["There are imaginary modes at 6 of the 8 wavevectors that were calculated. The lowest calculated mode is 87i cm⁻¹ at M. It has 98% of its kinetic energy on F. F moves furthest. So the crystal would distort at 0 K, unless zero-point motion prevents it. Heat can make such a structure stable, which harmonic phonons can't show.", "The optical frequencies at Γ are without the shift of the longitudinal modes, which takes none above the highest.", "The sums over the modes don't count as values, since they need every mode to be real. With every imaginary mode, which is 3.3% of all, taken as a real one of the same size, the sums over the zone give a mean frequency of 235 cm⁻¹, a zero-point energy of 43.8 meV per atom, and at 298 K an entropy of 28.0 and a heat capacity of 21.9 J/(K·mol of atoms).", "The forces are those of its calculated antiferromagnetic order at 0 K.", "The remaining notes are on the crystal's structure and ground state.", "Without a U, the gap in r²SCAN of a compound with moments on an open d shell can be several times too narrow."]}, "run_times": {"this_property": ["Our DFT code, r²SCAN single point, 132 runs (spin-polarised): from 61 s (36 atoms, 144 k-points) to 5.8 min (72 atoms, 72 k-points) on 16 vCPUs (AMD EPYC), summing to 7.8 h.", "Our DFT code, PBEsol+U single point, 2 runs (36 atoms, 24 k-points, spin-polarised): 29 to 31 s each on 4 vCPUs (AMD EPYC).", "Our DFT code, PBEsol+U single point (36 atoms, 90 k-points, spin-polarised): 20 s on 16 vCPUs (AMD EPYC).", "Our DFT code, PBEsol+U search for the lowest filling of the orbitals (36 atoms, 12 k-points, spin-polarised, light settings): 38 s on 4 vCPUs (AMD EPYC).", "Our DFT code, PBEsol+U relaxation (36 atoms, 24 k-points, spin-polarised, 4 steps): 17 s on 16 vCPUs (AMD EPYC).", "Our DFT code, PBEsol+U single point with band energies, 2 runs (36 atoms, 90 k-points, spin-polarised): 47 s (bands at 25 k-points) and 73 s (bands at 60 k-points) on 16 vCPUs (AMD EPYC).", "Our DFT code, PBEsol+U DFPT permittivity and Born charges with their ground state (36 atoms, 60 k-points, further k-points of its own for the field's response, spin-polarised): 98 s on 16 vCPUs (AMD EPYC).", "phonopy, phonon spectrum and thermal properties from given force constants (18 atoms): 5 s on 4 vCPUs (AMD EPYC).", "phonopy, phonon density of states from given force constants (18 atoms): 3 s on 4 vCPUs (AMD EPYC).", "phonopy, phonon dispersion from given force constants (18 atoms): 1 s on 4 vCPUs (AMD EPYC).", "Together these used 125 vCPU-hours."]}}